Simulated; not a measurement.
{"formula": "C13H18BrNO2", "space_group": "P2_1", "property": "Bader charges", "method": {"name": "r²SCAN+rVV10, with Bader's analysis of the density", "program": "our DFT code", "known_error": "In our tests on over 100 crystals, our DFT code's and VASP's mean charges of an element differed by 0.01 e in the median, and by about 0.3 e at most, in perchlorates, where our DFT code's match a calculation with all the electrons."}, "notes": ["Sites are numbered by element in the order of the structure's list, and are given only where an element's atoms differ by 0.05 e or more.", "A Bader charge is not an oxidation state: in a salt it's usually smaller, and in an alloy it also counts how the atoms share the space.", "Our own script averages the atoms' charges, and gives any maximum of the density on a bond between two like atoms of a non-metal or metalloid to those atoms.", "The remaining notes are on the crystal's structure and ground state.", "In a crystal of molecules, the gap in r²SCAN+rVV10 was typically 35 to 45% narrower than by G₀W₀ in our tests."], "values": {"mean_charges_e": {"C": 0.15, "H": 0.13, "O": -1.23, "N": -1.11, "Br": -0.72}, "charges_of_unlike_sites_e": {"C1": 0.04, "C2": 0.0, "C3": -0.04, "C4": -0.05, "C5": 1.65, "C6": 0.28, "C7": -0.04, "C8": 0.05, "C9": -0.05, "C10": 0.27, "C11": -0.06, "C12": -0.04, "C13": -0.04, "H1": 0.06, "H2": 0.04, "H3": 0.07, "H4": 0.03, "H5": 0.05, "H6": 0.08, "H7": 0.61, "H8": 0.05, "H9": 0.03, "H10": 0.07, "H11": 0.03, "H12": 0.01, "H13": 0.06, "H14": 0.47, "H15": 0.06, "H16": 0.47, "H17": 0.1, "H18": 0.02}, "mean_basin_volumes_Å3": {"C": 9.0, "H": 5.7, "O": 17.7, "N": 10.5, "Br": 41.5}}, "structure": {"cell": {"a": 6.861, "b": 7.366, "c": 12.872, "beta": 96.62}, "sites": [["C", "2a", 0.0041, 0, 0.2443], ["C", "2a", 0.0285, 0.3214, 0.8169], ["C", "2a", 0.0976, 0.0968, 0.4338], ["C", "2a", 0.1107, 0.969, 0.3544], ["C", "2a", 0.1464, 0.12, 0.191], ["C", "2a", 0.1417, 0.3456, 0.9245], ["C", "2a", 0.1995, 0.0719, 0.5324], ["C", "2a", 0.1952, 0.5998, 0.754], ["C", "2a", 0.2311, 0.8178, 0.3764], ["C", "2a", 0.2921, 0.6256, 0.8653], ["C", "2a", 0.3207, 0.9218, 0.5531], ["C", "2a", 0.336, 0.7952, 0.4746], ["C", "2a", 0.3345, 0.5045, 0.6873], ["H", "2a", 0.0076, 0.2169, 0.4195], ["H", "2a", 0.0577, 0.4243, 0.9759], ["H", "2a", 0.112, 0.7602, 0.1713], ["H", "2a", 0.1062, 0.2254, 0.7716], ["H", "2a", 0.1667, 0.7364, 0.7232], ["H", "2a", 0.1806, 0.2153, 0.9611], ["H", "2a", 0.2473, 0.3634, 0.1931], ["H", "2a", 0.1855, 0.1719, 0.5928], ["H", "2a", 0.2008, 0.7044, 0.9131], ["H", "2a", 0.248, 0.717, 0.3168], ["H", "2a", 0.2682, 0.4891, 0.6068], ["H", "2a", 0.3792, 0.3697, 0.7164], ["H", "2a", 0.4033, 0.9061, 0.6297], ["H", "2a", 0.395, 0.4713, 0.9943], ["H", "2a", 0.4306, 0.6782, 0.489], ["H", "2a", 0.4236, 0.3681, 0.8817], ["H", "2a", 0.433, 0.6933, 0.8665], ["H", "2a", 0.468, 0.5848, 0.6862], ["O", "2a", 0.1421, 0.2923, 0.2213], ["O", "2a", 0.2553, 0.0633, 0.1302], ["N", "2a", 0.3281, 0.4472, 0.9186], ["Br", "2a", 0.4734, 0.561, 0.1571]], "relaxed_in": "r²SCAN+rVV10", "starting_structure": "a measured one from the Crystallography Open Database"}, "ground_state": {"method": "r²SCAN+rVV10", "program": "our DFT code", "energy_above_hull_meV_per_atom": 127, "magnetic_order": "none"}, "notes_on_the_results": {"notes": ["The basins leave out 5% of the cell, where the density is under 0.001 electrons per bohr³.", "The remaining notes are on the crystal's structure and ground state.", "Its volume ends 6% smaller than in the measured structure from which it began. The calculation leaves out thermal and zero-point expansion."]}, "run_times": {"this_property": ["Our DFT code, r²SCAN+rVV10 single point with Bader charges (70 atoms, 75 k-points): 61 s on 16 vCPUs (Intel Xeon)."]}}